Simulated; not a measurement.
{"formula": "Tl2Cu3PdF12", "space_group": "C2", "property": "effective masses", "method": {"name": "r²SCAN without spin–orbit coupling or phonons, as the bare bands' conductivity masses, averaged over each edge's carriers at 300 K", "program": "The DFT code and BoltzTraP2 26.3.1"}, "notes": ["A carrier's mass is the harmonic mean over directions.", "The distance to the next band is the least at one k-point, among the states within 0.1 eV of the edge.", "Spin–orbit coupling on its heavy atoms can change the masses markedly.", "The moments are held in their order, which a real crystal may have lost at 300 K. Another order, even of nearly the same energy, can halve or double a heavy mass.", "Values are capped at 50 mₑ. A heavier mass is only rough, and the interpolation's noise can make it far too light.", "The remaining notes are on the crystal's structure and ground state.", "The crystal's structure is within 0.1 Å of space group C2/m.", "r²SCAN can choose the wrong magnetic order, or give one to a crystal that really has none."], "caution": "Some of these results are doubtful; see the notes after them.", "values": {"electron_mass_mₑ": 5.4, "electron_masses_by_direction_mₑ": {"along b": 3.5, "at 9° from the normal to the bc plane": 4.3, "at 9° from c": 26}, "electron_density_of_states_mass_mₑ": 5.2, "effective_density_of_conduction_states_at_300_K_per_cm3": 3e+20, "distance_to_the_next_conduction_band_of_its_spin_eV": 0.06, "hole_mass_mₑ": 5.8, "hole_masses_by_direction_mₑ": {"along c": 2.0, "normal to the bc plane": "over 50", "along b": "over 50"}, "hole_density_of_states_mass_mₑ": 10, "effective_density_of_valence_states_at_300_K_per_cm3": 8.2e+20, "distance_to_the_next_valence_band_of_its_spin_eV": 0.0}, "structure": {"cell": {"a": 12.134, "b": 7.099, "c": 7.702, "beta": 122.04}, "sites": [["Tl", "4c", 0.1439, 0, 0.3113], ["Cu", "2a", 0, 0.5011, 0], ["Cu", "4c", 0.2496, 0.2526, 0.0004], ["Pd", "2b", 0, 0.5018, 0.5], ["F", "4c", 0.0717, 0.5019, 0.3279], ["F", "4c", 0.1228, 0.6949, 0.0625], ["F", "4c", 0.1236, 0.3054, 0.0689], ["F", "4c", 0.1271, 0.3114, 0.6657], ["F", "4c", 0.1268, 0.6923, 0.665], ["F", "4c", 0.1849, 0.002, 0.9557]], "relaxed_in": "r²SCAN", "starting_structure": "a calculated one from the Alexandria database"}, "ground_state": {"method": "r²SCAN", "program": "dft", "energy_above_hull_meV_per_atom": 22, "magnetic_order": "antiferromagnetic", "kind_of_order_is_decided_in_this_method": false}, "notes_on_the_results": {"notes": ["Holes: 2.02 mₑ along c, 63 normal to the bc plane and 290 along b, with a harmonic mean of 5.83. Their density-of-states mass, with all bands and valleys, is 10.2 mₑ. At the edge's own wavevector, the next band of its spin lies 0.04 eV lower. Among the states within 0.1 eV of the edge, that vertical distance falls to zero.", "The gap of these bands, 1.16 eV, is well under HSE06's, 3.14, but HSE06 can overstate the gaps of such compounds, so either may be the nearer.", "The magnetic cell is twice as large as the crystal's primitive cell. That folds the bands, so the next band can be the same one, brought from another wavevector.", "The remaining notes are on the crystal's structure and ground state.", "The crystal's relaxation began in space group R-3m with 18 atoms in the primitive cell, and didn't keep that symmetry.", "The magnetic order is undecided, since the lowest states are too close to rank with confidence.", "Without a U, the gap in r²SCAN of a compound with moments on an open d shell can be several times too narrow."], "on_the_method": {"known_error": "We have no test on magnets or on bands as narrow as its electrons' and holes', whose masses depend strongly on the functional, and whose real carriers often hop as small polarons."}}, "run_times": {"this_property": ["r²SCAN single point with band energies, 7 runs (36 atoms, 72 k-points, spin-polarised): from 67 s (bands at 33 k-points) to 6.1 min (bands at 256 k-points) on 16 vCPUs, summing to 30 min.", "BoltzTraP2, band interpolation and Boltzmann transport (36 atoms, 18 bands, 477 irreducible k-points): 4 s on 4 vCPUs (AMD EPYC).", "Together these used 8.1 vCPU-hours."]}}